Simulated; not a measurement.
{"subject": "A step of wet etching: the B–N bond of B(NH₂)(OH)–NHB(NH₂)₂, attacked in water by HF, with 3 further water molecules", "context": "The cluster is a free molecule that stands for one site of boron nitride, with no lattice to hold it. The etchant is met in dilute HF. Clusters and etchants are crossed systematically, so this needn't be a workable etch, and one step's rate isn't a film's etch rate.", "cluster_smiles": "NB(N)[NH:2][B:1](N)O", "etchant_smiles": "[FH:3]", "numbered_atoms": "1 is the centre, 2 leaves it, and 3 or an atom like it attacks. Protons on N, O, S and halogens are free to move, so the names are of the starting forms.", "total_charge": 0, "method": {"search": "A learned potential (OrbMol-v2), with a correction for the solvent that we fitted to DFT, searched at random for the complexes, intermediates and saddles, with protons passing directly or by way of the other molecules. It kept only paths on which the named etchant breaks the named bond, though a water may bind the centre too, and which leave the cluster's other bonds whole. So an attack by another of the molecules, on another bond or on a capping group may be faster. Most of that search ran on a quicker network that we taught to copy the potential, which then refined the lowest. All structures are closed shells, so no path by way of radicals, or of the solid's own electrons and holes, was searched.", "structures_and_vibrations": "B3LYP-D4 in PySCF, in a C-PCM continuum of water with SMD's radii (but at least 2 Å for metals), then converged the lowest candidates, followed each saddle downhill to both its ends by relaxations in short steps, and gave the vibrations, by differences of its forces. Its basis is def2-SVP on H to F, and def2-TZVP on heavier atoms without the main groups' f functions, with diffuse functions on N, chalcogens and halogens. Every structure, vibration and energy here is from DFT or beyond. ", "energies": "Final energies are single points by PySCF, in the def2-TZVPD basis with density fitting, in SMD's continuum of water at 25 °C, with SMD18's radii for Br and I and at least 2 Å for each metal. Elements past Kr have def2's scalar-relativistic core potentials, and there is no other relativity, no spin–orbit coupling and no counterpoise correction. The second continuum is C-PCM, with 1.2 times the van der Waals radii (1.32 Å for H, and at least 2.4 Å for metals) and no surface tensions. The values in a vacuum are on the same structures. There most ions with two or more negative charges don't bind their last electrons, which only the basis holds in. CCSD(T) is a composite estimate of its basis limit in a vacuum, with ωB97M-V's solvation energy added: Hartree–Fock in quadruple zeta, MP2's correlation extrapolated from triple and quadruple zeta (both by PySCF), and Psi4's DLPNO-CCSD(T) less its local MP2 in triple zeta, with its normal cut-offs, but for a tight one on pairs and looser ones on triples. The bases are jun-cc-pV(n+d)Z for H, B to F and Al to Cl, cc-pwCVnZ for the d block, and aug-cc-pwCVnZ less its highest diffuse shell for the heavier p block, with core potentials from Cu on. The d block's outer cores and the heavier p block's d shells are correlated, and other cores are frozen. On 14 small reactions of ours, the local approximation was 0.014 eV (0.6% of their mean size) from canonical CCSD(T) on average, and at most 0.04 eV (3%), and bound every complex a little too weakly.", "charges_and_bond_orders": "Charges, Wiberg's bond orders (both in intrinsic atomic orbitals) and frontier levels are ωB97M-V's in SMD. Atoms are numbered by their lines in that point's own structure, and angles are in degrees.", "free_energies": "A free energy adds to each method's energy the zero-point and thermal terms of a rigid rotor and harmonic oscillator, with Grimme's free-rotor entropy for soft modes, at 1 mol/L. Each state is the lowest arrangement that was found for it, with no symmetry number or entropy of conformers, so values are for one bond. Changes of conformer and of hydrogen bonds, the moves of protons away from an intermediate's centre or within the reactants' and products' complexes, and a metal's uptake of water are all taken to be fast.", "barriers_and_rates": "The barrier is the largest rise in free energy along the path, from the separate reactants, their complex, or any intermediate that is reached before that rise's top. B3LYP-D4, with estimated thermal terms, judges which minima off the path are so reached. But where such a minimum seemed deep enough to raise the barrier, and its way in lay within about 30 kJ/mol of that top, ωB97M-V at 25 °C settles it for all methods. Every method's barrier is along the path that is lowest by ωB97M-V, which needn't be its own lowest. Rates are Eyring's, with no tunnelling or recrossing. The continuum is that of pure water at 25 °C at every temperature, which is a rough stand-in for a hot or concentrated bath, and its own entropy is counted in the energy. Bringing molecules together costs a gas's entropy here, so a barrier from the separate reactants probably grows too fast with temperature, by roughly 15 kJ/mol in 100 K, and these rates give no reliable activation energy."}, "known_errors": "These calculations missed their check against measurements, in every method. On 31 measured rates of molecules in water, ωB97M-V's barriers are 13 kJ/mol (17%) off on average, which is over a hundredfold in rate. It orders 49 of 53 clearly different pairs of molecules' rates rightly, but its differences are about as far off as the measured ones are large. Against 19 etch rates of Si, Ge and their compounds, each taken as one site's barrier, it's 27 kJ/mol (30%) off, and orders only 16 of 21 clear pairs rightly, so it doesn't predict selectivities. Its 22 activation energies are 30 kJ/mol (51%) too low on average. No molecule tested an oxidation, fluoride's attack on Si, or any bond of Si or Ge but Si–O, and nothing tested HfO₂, ZrO₂, a low-k film or any III–V compound but AlN. In our own tests, three new searches in place of the one, with an earlier and less thorough way of following them up, moved 102 barriers by 4 kJ/mol (6%) on average, 13 of them by over 10, and by at most 26. Converging and vibrating the structures again in a triple-zeta basis on every atom moved 21 smaller cases' barriers by 1.2 kJ/mol (1.4%) on average, and by at most 4. The forces leave out the grid's response. Adding it, on a finer grid, moved 34 structures' free energies by 0.3 kJ/mol on average (0.4% of a typical barrier), and by at most 3.", "separate_reactants": {"about": "The zero of every level is the cluster alone at 1 mol/L, and the etchant together with its waters at 1 mol/L, each in the continuum.", "cluster": {"centre": "B5", "centre's_charge": 0.83, "centre's_neighbours": [{"atoms": "B5–N4", "group": "NH(B), which leaves", "length_ang": 1.435, "bond_order": 1.01, "charge": -0.87, "hydrogen_bonds_accepted": 0}, {"atoms": "B5–N6", "group": "NH₂", "length_ang": 1.424, "bond_order": 1.11, "charge": -0.86, "hydrogen_bonds_accepted": 0, "angle_from_the_leaving_atom": 121}, {"atoms": "B5–O7", "group": "OH", "length_ang": 1.396, "bond_order": 0.96, "charge": -0.75, "hydrogen_bonds_accepted": 0, "angle_from_the_leaving_atom": 118}], "highest_filled_eV": -9.038, "lowest_empty_eV": 0.592}, "etchant_with_its_waters": {"molecules": "HF + 3 H₂O", "highest_filled_eV": -11.694}}, "mechanism": "associative: the centre takes a new group, and the bond breaks afterwards", "lowest_path_found": [{"point": "the reactants' complex", "molecules": "B₂H₉N₄O⁺ + F⁻ + 3 H₂O", "free_energy_at_25_C_kJ_per_mol": {"ωB97M-V": 11.1, "PBE0-D3(BJ)": 6.0, "r²SCAN-D4": 5.6, "LC-ωPBE-D3(BJ)": 8.6, "CCSD(T)": 14.8, "ωB97M-V in C-PCM": 18.8}, "energy_without_thermal_terms_by_ωB97M-V_kJ_per_mol": -49.2, "centre": "B5", "centre's_charge": 0.84, "centre's_neighbours": [{"atoms": "B5–N4", "group": "NH(B), which leaves", "length_ang": 1.449, "bond_order": 0.95, "charge": -0.84, "hydrogen_bonds_accepted": 0}, {"atoms": "B5–N6", "group": "NH₂", "length_ang": 1.414, "bond_order": 1.14, "charge": -0.85, "hydrogen_bonds_accepted": 0, "angle_from_the_leaving_atom": 121}, {"atoms": "B5–O7", "group": "OH", "length_ang": 1.391, "bond_order": 0.97, "charge": -0.74, "hydrogen_bonds_accepted": 1, "angle_from_the_leaving_atom": 117}]}, {"point": "saddle 1", "what": "Between the two ends of its descents, B5–F8 forms.", "unstable_mode_per_cm": "104i", "that_mode_mostly_changes": ["B5–F8"], "free_energy_at_25_C_kJ_per_mol": {"ωB97M-V": 34.8, "PBE0-D3(BJ)": 37.1, "r²SCAN-D4": 28.5, "LC-ωPBE-D3(BJ)": 36.7, "CCSD(T)": 41.6, "ωB97M-V in C-PCM": 47.9}, "energy_without_thermal_terms_by_ωB97M-V_kJ_per_mol": -31.9, "centre": "B5", "centre's_charge": 0.85, "centre's_neighbours": [{"atoms": "B5–N4", "group": "NH(B), which leaves", "length_ang": 1.417, "bond_order": 1.08, "charge": -0.84, "hydrogen_bonds_accepted": 0}, {"atoms": "B5–N6", "group": "NH₃", "length_ang": 1.557, "bond_order": 0.72, "charge": -0.65, "hydrogen_bonds_accepted": 0, "angle_from_the_leaving_atom": 116}, {"atoms": "B5–O7", "group": "OH", "length_ang": 1.359, "bond_order": 1.08, "charge": -0.73, "hydrogen_bonds_accepted": 0, "angle_from_the_leaving_atom": 124}, {"atoms": "B5–F8", "group": "F", "length_ang": 2.265, "bond_order": 0.15, "charge": -0.68, "hydrogen_bonds_accepted": 2, "angle_from_the_leaving_atom": 102}]}, {"point": "intermediate 1", "what": "an adduct", "molecules": "B₂H₉N₄OF + 3 H₂O", "free_energy_at_25_C_kJ_per_mol": {"ωB97M-V": -15.6, "PBE0-D3(BJ)": -15.9, "r²SCAN-D4": -18.0, "LC-ωPBE-D3(BJ)": -15.4, "CCSD(T)": -14.5, "ωB97M-V in C-PCM": -11.2}, "energy_without_thermal_terms_by_ωB97M-V_kJ_per_mol": -89.8, "centre": "B5", "centre's_charge": 0.9, "centre's_neighbours": [{"atoms": "B5–N4", "group": "NH(B), which leaves", "length_ang": 1.496, "bond_order": 0.84, "charge": -0.87, "hydrogen_bonds_accepted": 0}, {"atoms": "B5–N6", "group": "NH₃", "length_ang": 1.631, "bond_order": 0.59, "charge": -0.69, "hydrogen_bonds_accepted": 0, "angle_from_the_leaving_atom": 110}, {"atoms": "B5–O7", "group": "OH", "length_ang": 1.444, "bond_order": 0.87, "charge": -0.8, "hydrogen_bonds_accepted": 0, "angle_from_the_leaving_atom": 111}, {"atoms": "B5–F8", "group": "F", "length_ang": 1.448, "bond_order": 0.68, "charge": -0.53, "hydrogen_bonds_accepted": 0, "angle_from_the_leaving_atom": 112}]}, {"point": "saddle 2", "what": "Between the two ends of its descents, H16 moves from O10 to N4.", "unstable_mode_per_cm": "904i", "that_mode_mostly_changes": ["O10–H16", "N4–H16"], "free_energy_at_25_C_kJ_per_mol": {"ωB97M-V": 10.1, "PBE0-D3(BJ)": 2.1, "r²SCAN-D4": -4.8, "LC-ωPBE-D3(BJ)": 3.5, "CCSD(T)": 14.1, "ωB97M-V in C-PCM": 13.0}, "energy_without_thermal_terms_by_ωB97M-V_kJ_per_mol": -49.2, "note": "By ωB97M-V, with the thermal terms, it lies under a neighbouring minimum, and so is no barrier from that side.", "centre": "B5", "centre's_charge": 0.92, "centre's_neighbours": [{"atoms": "B5–N4", "group": "NH₂(B), which leaves", "length_ang": 1.555, "bond_order": 0.72, "charge": -0.81, "hydrogen_bonds_accepted": 0}, {"atoms": "B5–N6", "group": "NH₃", "length_ang": 1.614, "bond_order": 0.63, "charge": -0.68, "hydrogen_bonds_accepted": 0, "angle_from_the_leaving_atom": 107}, {"atoms": "B5–O7", "group": "OH", "length_ang": 1.422, "bond_order": 0.9, "charge": -0.8, "hydrogen_bonds_accepted": 0, "angle_from_the_leaving_atom": 115}, {"atoms": "B5–F8", "group": "F", "length_ang": 1.432, "bond_order": 0.72, "charge": -0.51, "hydrogen_bonds_accepted": 0, "angle_from_the_leaving_atom": 110}], "other_changing_bonds": [{"atoms": "N4–H16", "length_ang": 1.233, "bond_order": 0.46}, {"atoms": "O10–H16", "length_ang": 1.293, "bond_order": 0.37}]}, {"point": "intermediate 2", "what": "an adduct", "molecules": "B₂H₁₀N₄OF⁺ + OH⁻ + 2 H₂O", "free_energy_at_25_C_kJ_per_mol": {"ωB97M-V": 13.7, "PBE0-D3(BJ)": 7.0, "r²SCAN-D4": 1.9, "LC-ωPBE-D3(BJ)": 7.7, "CCSD(T)": 18.2, "ωB97M-V in C-PCM": 20.2}, "energy_without_thermal_terms_by_ωB97M-V_kJ_per_mol": -54.9, "centre": "B5", "centre's_charge": 0.94, "centre's_neighbours": [{"atoms": "B5–N4", "group": "NH₂(B), which leaves", "length_ang": 1.593, "bond_order": 0.65, "charge": -0.76, "hydrogen_bonds_accepted": 0}, {"atoms": "B5–N6", "group": "NH₃", "length_ang": 1.599, "bond_order": 0.64, "charge": -0.69, "hydrogen_bonds_accepted": 0, "angle_from_the_leaving_atom": 108}, {"atoms": "B5–O7", "group": "OH", "length_ang": 1.413, "bond_order": 0.93, "charge": -0.81, "hydrogen_bonds_accepted": 0, "angle_from_the_leaving_atom": 113}, {"atoms": "B5–F8", "group": "F", "length_ang": 1.42, "bond_order": 0.73, "charge": -0.5, "hydrogen_bonds_accepted": 0, "angle_from_the_leaving_atom": 108}]}, {"point": "saddle 3", "what": "Between the two ends of its descents, H18 moves from N6 to O11.", "unstable_mode_per_cm": "991i", "that_mode_mostly_changes": ["O11–H18", "N6–H18"], "free_energy_at_25_C_kJ_per_mol": {"ωB97M-V": 9.6, "PBE0-D3(BJ)": 2.5, "r²SCAN-D4": -3.8, "LC-ωPBE-D3(BJ)": 3.1, "CCSD(T)": 14.9, "ωB97M-V in C-PCM": 15.8}, "energy_without_thermal_terms_by_ωB97M-V_kJ_per_mol": -50.1, "note": "By ωB97M-V, with the thermal terms, it lies under a neighbouring minimum, and so is no barrier from that side.", "centre": "B5", "centre's_charge": 0.92, "centre's_neighbours": [{"atoms": "B5–N4", "group": "NH₂(B), which leaves", "length_ang": 1.625, "bond_order": 0.6, "charge": -0.73, "hydrogen_bonds_accepted": 0}, {"atoms": "B5–N6", "group": "NH₂", "length_ang": 1.546, "bond_order": 0.74, "charge": -0.78, "hydrogen_bonds_accepted": 1, "angle_from_the_leaving_atom": 108}, {"atoms": "B5–O7", "group": "OH", "length_ang": 1.426, "bond_order": 0.9, "charge": -0.81, "hydrogen_bonds_accepted": 0, "angle_from_the_leaving_atom": 110}, {"atoms": "B5–F8", "group": "F", "length_ang": 1.431, "bond_order": 0.72, "charge": -0.51, "hydrogen_bonds_accepted": 0, "angle_from_the_leaving_atom": 105}], "other_changing_bonds": [{"atoms": "N6–H18", "length_ang": 1.281, "bond_order": 0.44}, {"atoms": "O11–H18", "length_ang": 1.231, "bond_order": 0.42}]}, {"point": "intermediate 3", "what": "an adduct", "molecules": "B₂H₉N₄OF + 3 H₂O", "free_energy_at_25_C_kJ_per_mol": {"ωB97M-V": 1.1, "PBE0-D3(BJ)": 1.7, "r²SCAN-D4": -1.3, "LC-ωPBE-D3(BJ)": -1.3, "CCSD(T)": 3.6, "ωB97M-V in C-PCM": 6.2}, "energy_without_thermal_terms_by_ωB97M-V_kJ_per_mol": -64.0, "centre": "B5", "centre's_charge": 0.9, "centre's_neighbours": [{"atoms": "B5–N4", "group": "NH₂(B), which leaves", "length_ang": 1.623, "bond_order": 0.6, "charge": -0.73, "hydrogen_bonds_accepted": 0}, {"atoms": "B5–N6", "group": "NH₂", "length_ang": 1.511, "bond_order": 0.85, "charge": -0.86, "hydrogen_bonds_accepted": 1, "angle_from_the_leaving_atom": 110}, {"atoms": "B5–O7", "group": "OH", "length_ang": 1.448, "bond_order": 0.84, "charge": -0.76, "hydrogen_bonds_accepted": 1, "angle_from_the_leaving_atom": 110}, {"atoms": "B5–F8", "group": "F", "length_ang": 1.448, "bond_order": 0.7, "charge": -0.52, "hydrogen_bonds_accepted": 0, "angle_from_the_leaving_atom": 104}]}, {"point": "saddle 4", "what": "Between the two ends of its descents, B5–N4 breaks.", "unstable_mode_per_cm": "258i", "that_mode_mostly_changes": ["N4–B5"], "free_energy_at_25_C_kJ_per_mol": {"ωB97M-V": 23.0, "PBE0-D3(BJ)": 23.5, "r²SCAN-D4": 18.0, "LC-ωPBE-D3(BJ)": 27.9, "CCSD(T)": 26.9, "ωB97M-V in C-PCM": 29.9}, "energy_without_thermal_terms_by_ωB97M-V_kJ_per_mol": -40.8, "centre": "B5", "centre's_charge": 0.94, "centre's_neighbours": [{"atoms": "B5–N4", "group": "NH₂(B), which leaves", "length_ang": 2.146, "bond_order": 0.24, "charge": -0.78, "hydrogen_bonds_accepted": 0}, {"atoms": "B5–N6", "group": "NH₂", "length_ang": 1.457, "bond_order": 0.95, "charge": -0.88, "hydrogen_bonds_accepted": 1, "angle_from_the_leaving_atom": 104}, {"atoms": "B5–O7", "group": "OH", "length_ang": 1.381, "bond_order": 0.98, "charge": -0.78, "hydrogen_bonds_accepted": 0, "angle_from_the_leaving_atom": 102}, {"atoms": "B5–F8", "group": "F", "length_ang": 1.389, "bond_order": 0.78, "charge": -0.48, "hydrogen_bonds_accepted": 0, "angle_from_the_leaving_atom": 94}]}, {"point": "the products' complex", "molecules": "BH₅NO₂F + BH₆N₃ + 2 H₂O", "free_energy_at_25_C_kJ_per_mol": {"ωB97M-V": -54.7, "PBE0-D3(BJ)": -56.1, "r²SCAN-D4": -59.4, "LC-ωPBE-D3(BJ)": -56.2, "CCSD(T)": -51.1, "ωB97M-V in C-PCM": -50.6}, "energy_without_thermal_terms_by_ωB97M-V_kJ_per_mol": -129.8, "centre": "B5", "centre's_charge": 0.95, "centre's_neighbours": [{"atoms": "B5–N4", "group": "NH₂(B), which leaves", "length_ang": 4.728, "bond_order": 0, "charge": -0.84, "hydrogen_bonds_accepted": 1}, {"atoms": "B5–N6", "group": "NH₃", "length_ang": 1.602, "bond_order": 0.62, "charge": -0.69, "hydrogen_bonds_accepted": 0}, {"atoms": "B5–O7", "group": "OH", "length_ang": 1.442, "bond_order": 0.83, "charge": -0.79, "hydrogen_bonds_accepted": 1}, {"atoms": "B5–F8", "group": "F", "length_ang": 1.449, "bond_order": 0.68, "charge": -0.54, "hydrogen_bonds_accepted": 0}, {"atoms": "B5–O9", "group": "OH", "length_ang": 1.438, "bond_order": 0.86, "charge": -0.81, "hydrogen_bonds_accepted": 0}]}], "other_minima": [{"point": "intermediate 4", "what": "an adduct", "molecules": "B₂H₉N₄OF + 3 H₂O", "free_energy_at_25_C_kJ_per_mol": {"ωB97M-V": 1.9, "PBE0-D3(BJ)": 0.5, "r²SCAN-D4": -6.2, "LC-ωPBE-D3(BJ)": -4.3, "CCSD(T)": 4.9, "ωB97M-V in C-PCM": 17.7}, "energy_without_thermal_terms_by_ωB97M-V_kJ_per_mol": -57.1, "centre": "B5", "centre's_charge": 0.88, "centre's_neighbours": [{"atoms": "B5–N4", "group": "NH₂(B), which leaves", "length_ang": 1.637, "bond_order": 0.6, "charge": -0.71, "hydrogen_bonds_accepted": 0}, {"atoms": "B5–N6", "group": "NH₃", "length_ang": 1.625, "bond_order": 0.61, "charge": -0.67, "hydrogen_bonds_accepted": 0, "angle_from_the_leaving_atom": 106}, {"atoms": "B5–O7", "group": "O", "length_ang": 1.362, "bond_order": 1.1, "charge": -0.88, "hydrogen_bonds_accepted": 3, "angle_from_the_leaving_atom": 114}, {"atoms": "B5–F8", "group": "F", "length_ang": 1.444, "bond_order": 0.7, "charge": -0.52, "hydrogen_bonds_accepted": 0, "angle_from_the_leaving_atom": 104}]}], "ways_into_side_wells": [{"from": "the reactants' complex", "to": "an adduct", "point": "saddle 5", "what": "Between the two ends of its descents, B5–O9 forms and H24 moves from O9 to F8.", "unstable_mode_per_cm": "235i", "that_mode_mostly_changes": ["B5–O9"], "free_energy_at_25_C_kJ_per_mol": {"ωB97M-V": 56.5, "PBE0-D3(BJ)": 54.8, "r²SCAN-D4": 50.6, "LC-ωPBE-D3(BJ)": 55.5, "CCSD(T)": 64.2, "ωB97M-V in C-PCM": 59.5}, "energy_without_thermal_terms_by_ωB97M-V_kJ_per_mol": -12.8, "centre": "B5", "centre's_charge": 0.86, "centre's_neighbours": [{"atoms": "B5–N4", "group": "NH(B), which leaves", "length_ang": 1.436, "bond_order": 1.01, "charge": -0.86, "hydrogen_bonds_accepted": 0}, {"atoms": "B5–N6", "group": "NH₃", "length_ang": 1.547, "bond_order": 0.74, "charge": -0.68, "hydrogen_bonds_accepted": 0, "angle_from_the_leaving_atom": 118}, {"atoms": "B5–O7", "group": "OH", "length_ang": 1.387, "bond_order": 1.0, "charge": -0.73, "hydrogen_bonds_accepted": 0, "angle_from_the_leaving_atom": 122}, {"atoms": "B5–O9", "group": "OH₂", "length_ang": 2.056, "bond_order": 0.27, "charge": -0.73, "hydrogen_bonds_accepted": 0, "angle_from_the_leaving_atom": 104}]}, {"from": "an adduct", "to": "an adduct", "point": "saddle 6", "what": "Between the two ends of its descents, H23 moves from F8 to O10, H24 moves from O10 to O11 and H26 moves from O11 to N4.", "unstable_mode_per_cm": "604i", "that_mode_mostly_changes": ["O11–H26", "N4–H26"], "free_energy_at_25_C_kJ_per_mol": {"ωB97M-V": 43.8, "PBE0-D3(BJ)": 31.2, "r²SCAN-D4": 26.1, "LC-ωPBE-D3(BJ)": 29.9, "CCSD(T)": 49.8, "ωB97M-V in C-PCM": 49.9}, "energy_without_thermal_terms_by_ωB97M-V_kJ_per_mol": -11.3, "centre": "B5", "centre's_charge": 0.85, "centre's_neighbours": [{"atoms": "B5–N4", "group": "NH₂(B), which leaves", "length_ang": 1.563, "bond_order": 0.71, "charge": -0.78, "hydrogen_bonds_accepted": 0}, {"atoms": "B5–N6", "group": "NH₃", "length_ang": 1.617, "bond_order": 0.64, "charge": -0.65, "hydrogen_bonds_accepted": 0, "angle_from_the_leaving_atom": 109}, {"atoms": "B5–O7", "group": "OH", "length_ang": 1.457, "bond_order": 0.84, "charge": -0.76, "hydrogen_bonds_accepted": 1, "angle_from_the_leaving_atom": 107}, {"atoms": "B5–O9", "group": "OH", "length_ang": 1.444, "bond_order": 0.86, "charge": -0.79, "hydrogen_bonds_accepted": 0, "angle_from_the_leaving_atom": 113}], "other_changing_bonds": [{"atoms": "N4–H26", "length_ang": 1.192, "bond_order": 0.51}, {"atoms": "F8–H23", "length_ang": 1.048, "bond_order": 0.5}, {"atoms": "O10–H23", "length_ang": 1.34, "bond_order": 0.32}, {"atoms": "O10–H24", "length_ang": 1.043, "bond_order": 0.63}, {"atoms": "O11–H24", "length_ang": 1.495, "bond_order": 0.23}, {"atoms": "O11–H26", "length_ang": 1.355, "bond_order": 0.32}]}, {"from": "intermediate 2", "to": "intermediate 4", "point": "saddle 7", "what": "Between the two ends of its descents, H25 moves from O7 to O11.", "unstable_mode_per_cm": "786i", "that_mode_mostly_changes": ["O11–H25", "O7–H25"], "free_energy_at_25_C_kJ_per_mol": {"ωB97M-V": 15.9, "PBE0-D3(BJ)": 11.1, "r²SCAN-D4": 1.4, "LC-ωPBE-D3(BJ)": 9.7, "CCSD(T)": 21.1, "ωB97M-V in C-PCM": 27.3}, "energy_without_thermal_terms_by_ωB97M-V_kJ_per_mol": -43.4, "centre": "B5", "centre's_charge": 0.91, "centre's_neighbours": [{"atoms": "B5–N4", "group": "NH₂(B), which leaves", "length_ang": 1.626, "bond_order": 0.6, "charge": -0.73, "hydrogen_bonds_accepted": 0}, {"atoms": "B5–N6", "group": "NH₃", "length_ang": 1.609, "bond_order": 0.64, "charge": -0.68, "hydrogen_bonds_accepted": 0, "angle_from_the_leaving_atom": 104}, {"atoms": "B5–O7", "group": "OH", "length_ang": 1.384, "bond_order": 1.01, "charge": -0.84, "hydrogen_bonds_accepted": 1, "angle_from_the_leaving_atom": 113}, {"atoms": "B5–F8", "group": "F", "length_ang": 1.424, "bond_order": 0.73, "charge": -0.5, "hydrogen_bonds_accepted": 0, "angle_from_the_leaving_atom": 106}], "other_changing_bonds": [{"atoms": "O7–H25", "length_ang": 1.171, "bond_order": 0.46}, {"atoms": "O11–H25", "length_ang": 1.26, "bond_order": 0.39}]}], "net_reaction": {"about": "That bond's reaction with the neutral reagent, between separate molecules in the continuum with no explicit water, each at 1 mol/L but for water, which is pure. Against eight measured equilibria, ωB97M-V's net reactions are 28 kJ/mol (109%) too favourable for the four in which HF replaces a borate's OH, and 6 (47%) off on average for the rest. Against the NBS tables (Wagman et al., J. Phys. Chem. Ref. Data 11, Suppl. 2, 1982), ωB97M-V in SMD hydrates a lone HF 14 kJ/mol (43%) too weakly, and a water 4 kJ/mol (16%) too strongly, which by itself makes the side with HF too high.", "smiles": "F + NB(N)NB(N)O >> NB(N)N + NB(O)F", "free_energy_at_25_C_kJ_per_mol": {"ωB97M-V": -59.9, "PBE0-D3(BJ)": -57.5, "r²SCAN-D4": -63.3, "LC-ωPBE-D3(BJ)": -59.2, "CCSD(T)": -55.7, "ωB97M-V in C-PCM": -60.5}, "energy_without_thermal_terms_by_ωB97M-V_kJ_per_mol": -44.8}, "other_saddles_or_held_points": {"about": "These are the structures' own B3LYP-D4 energies, with no thermal terms, above the reactants' complex. None is on the paths above.", "list": [{"between": ["the products' complex", "intermediate 4"], "is_a_saddle": true, "energy_kJ_per_mol": 32.7, "changing_bonds_ang": ["N–B 2.44"]}, {"between": ["the reactants' complex", "intermediate 3"], "is_a_saddle": true, "energy_kJ_per_mol": 48.4, "changing_bonds_ang": ["B–F 2.08"]}]}, "starts_in_the_search": 9419, "series": ["B–NHB(NH₂)₂, with NH₂ or OH on the centre, in which what changes is the number of OH groups on the centre", "B(NH₂)(OH)–NHB(NH₂)₂ with each etchant"], "structures_ang": {"the separate cluster": ["N -0.621 2.007 1.460", "B 0.115 0.943 0.843", "N 1.485 0.731 1.188", "N -0.560 0.101 -0.131", "B -0.110 -1.018 -0.909", "N -0.981 -1.689 -1.814", "O 1.213 -1.440 -0.762", "H -0.220 2.628 2.155", "H -1.597 2.195 1.262", "H 1.975 1.302 1.867", "H 2.040 -0.010 0.778", "H -1.534 0.349 -0.290", "H -0.694 -2.483 -2.375", "H -1.949 -1.419 -1.951", "H 1.436 -2.196 -1.322"], "the reactants' complex": ["N -0.405 1.189 -1.436", "B 0.443 0.726 -0.411", "N -0.234 0.084 0.792", "N 1.860 0.778 -0.466", "B 2.868 0.365 0.490", "N 4.246 0.501 0.200", "O 2.425 -0.164 1.697", "F -1.309 -2.227 0.099", "O -0.760 -1.818 -2.440", "O -3.657 -1.173 0.304", "O -2.833 1.201 1.389", "H -0.052 1.689 -2.247", "H -1.414 1.234 -1.336", "H -0.605 -0.884 0.536", "H -1.074 0.616 1.099", "H 2.235 1.187 -1.320", "H 4.977 0.225 0.848", "H 4.593 0.880 -0.675", "H 3.135 -0.423 2.301", "H 0.416 -0.028 1.579", "H -0.978 -2.029 -1.493", "H -0.596 -0.860 -2.417", "H -2.775 -1.644 0.234", "H -4.196 -1.719 0.895", "H -3.224 0.379 0.998", "H -3.084 1.914 0.782"], "saddle 1": ["N -1.842 3.294 0.304", "B -1.470 1.941 0.543", "N -1.437 1.420 1.884", "N -1.059 1.109 -0.580", "B -0.562 -0.217 -0.581", "N -0.227 -0.828 -1.974", "O -0.715 -1.077 0.460", "F 1.675 0.102 -0.425", "O 2.800 -2.167 -0.592", "O 0.538 -3.432 0.166", "O 1.560 1.345 1.881", "H -2.135 3.925 1.042", "H -1.811 3.725 -0.614", "H -1.885 1.937 2.635", "H -1.458 0.416 2.035", "H 0.223 -3.979 -0.569", "H 0.279 -0.162 -2.569", "H -1.083 -1.103 -2.475", "H 1.419 -3.073 -0.129", "H 2.410 -1.239 -0.501", "H 3.514 -2.217 0.060", "H 0.359 -1.667 -1.892", "H -0.302 -1.973 0.342", "H 0.594 1.445 2.012", "H -1.013 1.599 -1.471", "H 1.628 0.875 1.007"], "intermediate 1": ["N -0.900 0.147 2.404", "B -0.434 0.911 1.264", "N 0.885 1.523 1.342", "N -1.185 0.939 0.056", "B -0.747 1.281 -1.333", "N 0.211 0.104 -1.931", "O -1.886 1.434 -2.207", "F 0.114 2.445 -1.359", "O 0.348 -2.231 1.236", "O 2.348 -0.564 0.186", "O -1.093 -2.416 -1.112", "H -0.522 0.339 3.328", "H -1.880 -0.119 2.454", "H 1.081 2.278 0.688", "H 1.261 1.730 2.265", "H -2.067 0.431 0.087", "H -0.270 -0.809 -1.862", "H 1.940 0.217 0.656", "H 1.083 0.006 -1.395", "H 1.152 -1.786 0.887", "H -0.109 -1.508 1.730", "H 0.468 0.259 -2.911", "H -1.624 1.619 -3.119", "H 3.286 -0.559 0.428", "H -0.867 -3.262 -1.525", "H -0.593 -2.408 -0.257"], "saddle 2": ["N -0.054 2.485 -1.024", "B 0.865 1.436 -1.262", "N 2.133 1.658 -1.860", "N 0.526 0.045 -0.817", "B -0.916 -0.487 -1.051", "N -0.908 -2.058 -0.681", "O -1.938 0.189 -0.329", "F -1.235 -0.455 -2.447", "O -1.306 0.960 2.281", "O 1.002 -0.098 1.658", "O 0.125 -2.546 2.000", "H -0.980 2.318 -0.648", "H 0.128 3.447 -1.288", "H 2.804 0.917 -2.029", "H 2.453 2.575 -2.154", "H 0.789 -0.005 0.387", "H -0.277 -2.599 -1.282", "H -0.628 -2.248 0.304", "H 1.878 0.247 1.881", "H -0.372 0.606 2.162", "H -1.708 0.398 2.959", "H 0.528 -1.625 1.970", "H -0.536 -2.512 2.706", "H 1.199 -0.607 -1.230", "H -1.723 0.407 0.605", "H -1.848 -2.448 -0.811"], "intermediate 2": ["N 1.537 -1.114 -1.408", "B 0.178 -0.934 -1.741", "N -0.386 -1.294 -2.982", "N -0.725 -0.303 -0.695", "B -0.717 1.285 -0.562", "N 0.769 1.742 -0.190", "O -1.664 1.760 0.372", "F -0.980 1.838 -1.844", "O -1.691 0.503 2.820", "O -0.182 -1.287 1.787", "O 2.007 0.029 1.713", "H 1.917 -0.928 -0.486", "H 2.206 -1.524 -2.052", "H -1.359 -1.128 -3.217", "H 0.151 -1.719 -3.731", "H -0.521 -0.739 0.261", "H 1.411 1.659 -0.986", "H 0.758 2.730 0.082", "H -0.209 -2.226 2.014", "H -1.133 -0.290 2.487", "H -2.575 0.146 2.989", "H 2.196 0.381 2.595", "H 1.173 -0.560 1.818", "H -1.701 -0.547 -0.894", "H -1.661 1.316 1.254", "H 1.200 1.202 0.596"], "saddle 3": ["N 0.853 1.418 -2.961", "B 0.149 0.717 -1.961", "N -0.842 -0.253 -2.218", "N 0.483 1.008 -0.507", "B 1.531 0.015 0.240", "N 0.930 -1.409 0.240", "O 1.833 0.502 1.545", "F 2.718 0.063 -0.558", "O -0.085 -0.205 3.474", "O -2.191 0.969 0.826", "O -1.273 -1.428 1.443", "H 0.698 1.269 -3.952", "H 1.586 2.088 -2.755", "H -1.383 -0.703 -1.489", "H -1.122 -0.513 -3.159", "H -0.395 1.038 0.044", "H 0.819 -1.785 -0.705", "H -0.206 -1.475 0.831", "H -1.982 0.014 1.033", "H 1.152 0.294 2.221", "H -0.641 0.545 3.733", "H 1.565 -2.045 0.730", "H -2.775 0.940 0.054", "H 0.890 1.945 -0.419", "H -1.688 -2.301 1.470", "H -0.625 -0.710 2.801"], "intermediate 3": ["N -1.430 1.732 -0.695", "B -0.754 1.812 0.540", "N -0.667 2.980 1.325", "N -0.076 0.550 1.050", "B 1.405 0.216 0.475", "N 1.357 0.092 -1.029", "O 1.885 -1.024 1.049", "F 2.212 1.326 0.939", "O -0.419 -1.771 -1.814", "O -1.991 -1.646 0.393", "O 1.142 -3.434 -0.122", "H -1.898 2.527 -1.117", "H -1.491 0.879 -1.240", "H -1.077 3.864 1.044", "H -0.158 3.021 2.201", "H 0.013 0.594 2.071", "H 1.150 0.980 -1.489", "H 0.247 -1.029 -1.576", "H 1.989 -0.973 2.009", "H -0.655 -1.649 -2.745", "H -1.546 -1.713 -0.488", "H 2.264 -0.213 -1.388", "H -0.686 -0.266 0.860", "H -2.811 -1.159 0.225", "H 1.429 -2.618 0.350", "H 0.566 -3.079 -0.828"], "saddle 4": ["N 2.284 -1.258 0.450", "B 1.589 -0.723 -0.681", "N 1.931 0.572 -1.202", "N 0.421 -1.427 -1.210", "B -1.457 -0.929 -0.298", "N -1.642 0.483 -0.604", "O -1.270 -1.381 0.994", "F -2.187 -1.800 -1.096", "O 0.665 2.382 0.665", "O 0.540 0.170 2.373", "O -4.259 1.065 0.273", "H 3.196 -0.894 0.713", "H 2.169 -2.233 0.710", "H 1.572 0.850 -2.112", "H 2.871 0.931 -1.049", "H 0.426 -2.437 -1.066", "H -1.616 0.725 -1.594", "H 1.130 1.828 -0.012", "H -0.727 -0.773 1.549", "H 1.289 3.089 0.888", "H 1.219 -0.340 1.877", "H -1.053 1.133 -0.086", "H 0.212 -1.235 -2.189", "H 0.536 1.035 1.904", "H -4.503 0.316 0.837", "H -3.335 0.853 -0.035"], "the products' complex": ["N 0.119 -1.225 -2.162", "B -0.290 -1.843 -0.926", "N 0.702 -2.211 0.045", "N -1.694 -1.924 -0.597", "B 1.393 1.627 -0.134", "N 1.303 0.629 1.115", "O 0.260 1.471 -1.012", "F 2.608 1.236 -0.821", "O 1.485 2.952 0.420", "O -2.136 0.838 0.205", "O -1.156 1.086 2.735", "H 1.067 -1.365 -2.502", "H -0.545 -1.146 -2.929", "H 0.448 -2.780 0.847", "H 1.665 -2.365 -0.243", "H -1.986 -2.529 0.167", "H 2.161 0.649 1.676", "H 0.517 0.870 1.743", "H 0.270 0.603 -1.477", "H 1.345 3.621 -0.264", "H -2.374 -1.932 -1.353", "H 1.152 -0.351 0.809", "H -1.324 1.196 -0.230", "H -2.073 -0.127 0.002", "H -1.304 1.998 3.029", "H -1.613 1.022 1.856"], "intermediate 4": ["N -2.107 -0.224 1.125", "B -0.883 0.231 1.649", "N -0.704 1.430 2.368", "N 0.356 -0.627 1.406", "B 1.186 -0.399 0.014", "N 1.713 1.137 0.066", "O 0.458 -0.664 -1.107", "F 2.388 -1.177 0.205", "O -1.263 1.246 -1.735", "O 1.775 -0.342 -3.365", "O -1.447 -2.459 -0.944", "H -2.977 0.284 1.241", "H -2.169 -1.053 0.538", "H 0.177 1.702 2.790", "H -1.466 2.072 2.559", "H 0.089 -1.617 1.381", "H 2.223 1.385 0.922", "H 0.947 1.809 -0.045", "H 1.270 -0.461 -2.499", "H -1.886 1.219 -0.994", "H -0.605 0.520 -1.505", "H 2.354 1.288 -0.721", "H 1.286 0.344 -3.843", "H 1.006 -0.540 2.195", "H -0.678 -1.805 -1.012", "H -1.041 -3.300 -0.689"], "saddle 5": ["N 1.749 -0.473 0.489", "B 0.471 -1.049 0.705", "N 0.173 -1.653 1.995", "N -0.591 -0.993 -0.279", "B -0.789 -0.178 -1.445", "N -0.132 1.223 -1.478", "O -1.971 -0.211 -2.169", "F 2.391 0.586 -2.149", "O 0.529 -0.946 -2.823", "O -0.558 2.527 1.041", "O -0.596 0.798 3.188", "H 2.462 -0.495 1.211", "H 2.081 -0.103 -0.403", "H -0.357 -0.101 2.831", "H -0.639 -2.262 2.070", "H 0.944 -2.009 2.556", "H -0.540 1.798 -2.221", "H -0.287 1.717 -0.571", "H -2.480 -1.024 -2.041", "H 0.691 -1.864 -2.556", "H -1.365 -1.627 -0.094", "H 0.902 1.171 -1.660", "H -1.393 3.017 1.061", "H 1.393 -0.446 -2.637", "H -0.606 1.907 1.811", "H -1.481 0.691 3.567"], "saddle 6": ["N -1.240 2.251 0.464", "B -1.707 1.017 -0.046", "N -3.044 0.812 -0.465", "N -0.733 -0.119 -0.170", "B 0.324 -0.377 0.953", "N -0.428 -0.350 2.384", "O 0.856 -1.716 0.739", "F 4.370 -0.981 -1.550", "O 1.310 0.673 1.057", "O 2.082 -1.639 -1.743", "O 0.597 0.335 -2.294", "H -0.271 2.395 0.726", "H -1.826 3.076 0.537", "H -3.386 -0.078 -0.810", "H -3.748 1.542 -0.444", "H -1.234 -0.990 -0.367", "H 0.226 -0.566 3.145", "H -0.838 0.568 2.593", "H 1.571 -1.911 1.363", "H 1.838 0.736 0.248", "H 1.714 -1.806 -0.842", "H -1.184 -1.041 2.433", "H 3.363 -1.262 -1.624", "H 1.502 -0.833 -2.064", "H 0.012 0.167 -3.048", "H -0.127 0.095 -1.174"], "saddle 7": ["N 1.494 0.520 -1.646", "B 1.831 0.239 -0.310", "N 2.975 0.709 0.363", "N 0.880 -0.672 0.468", "B -0.365 0.085 1.190", "N -1.246 -1.104 1.821", "O -1.103 0.867 0.319", "F 0.194 0.793 2.292", "O -0.120 3.282 -0.281", "O -1.931 -2.524 -0.589", "O -1.482 -0.240 -1.810", "H 0.573 0.290 -2.019", "H 2.039 1.153 -2.223", "H 3.202 0.457 1.319", "H 3.643 1.341 -0.066", "H 1.400 -1.205 1.174", "H -1.607 -1.720 1.061", "H -2.056 -0.708 2.308", "H -2.848 -2.800 -0.725", "H -0.471 2.377 -0.045", "H 0.649 3.094 -0.838", "H -0.742 -1.689 2.496", "H -1.822 -1.672 -1.126", "H 0.494 -1.371 -0.177", "H -1.320 0.361 -0.714", "H -2.261 0.137 -2.241"]}, "run_times": ["search by a learned potential (OrbMol-v2) plus a model of solvation (26 atoms): 587 s on 32 vCPUs (AMD EPYC).", "convergence of saddles, with the descents to their ends, by B3LYP-D4 in C-PCM water, in PySCF, 9 runs (26 atoms): 363 to 1,157 s each on 8 vCPUs (AMD EPYC, Intel Xeon).", "relaxation of the lowest candidates by B3LYP-D4 in C-PCM water, in PySCF, 7 runs (26 atoms): 48 to 423 s each on 8 vCPUs (AMD EPYC, Intel Xeon).", "vibrations by B3LYP-D4 in C-PCM water, in PySCF, 13 runs (26 atoms): 460 to 1,282 s each on 16 vCPUs (AMD EPYC, Intel Xeon).", "def2-TZVPD single points in PySCF, in four functionals in SMD water, and in ωB97M-V also in C-PCM and a vacuum, 21 runs (2 to 26 atoms): 11 to 901 s each on 4 vCPUs (AMD EPYC, Intel Xeon).", "search by a learned potential (OrbMol-v2) plus a model of solvation, 3 runs (11 to 15 atoms): 125 to 238 s each on 16 vCPUs (AMD EPYC).", "relaxation of the lowest candidates by B3LYP-D4 in C-PCM water, in PySCF, 9 runs (2 to 15 atoms): 12 to 130 s each on 4 vCPUs (AMD EPYC, Intel Xeon).", "vibrations by B3LYP-D4 in C-PCM water, in PySCF, 6 runs (2 to 15 atoms): 7 to 301 s each on 4 vCPUs (AMD EPYC, Intel Xeon).", "search by a learned potential (OrbMol-v2) plus a model of solvation, 3 runs (2 to 10 atoms): 11 to 273 s each on 4 vCPUs (AMD EPYC)."]}